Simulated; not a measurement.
{"material": "amorphous SiO₂/largely crystalline HfO₂ with an oxide layer of 75% Ba and 25% Ta", "family": "dipole layers between amorphous silica and largely crystalline hafnia", "design": {"dopant": "Ta", "codopant": "Ba", "share": 75}, "added_cations_1e14_per_cm2": {"Ba": 5.44, "Ta": 1.81}, "method": "Learned potentials made this structure. NEP89 quenched the two films, and PET-MAD relaxed them, and then, with every mass set to 25 u, melted the middle of the stack at 5000 K, held it at 3200 K for 4.5 ps, cooled it to 1400 K in 9 ps and then to 100 K, and relaxed it. r²SCAN at 500 eV (PAW, Γ point, dipole correction) then relaxed it for up to 12 steps, towards 0.12 eV/Å. Atoms tagged 0 stayed where the potentials put them, and those tagged 2 moved as one body. The undoped stacks' and crystalline oxides' values were calculated beforehand in the DFT code, with the same PAW files. A threshold shift is the vacuum step of a blank, which is the same stack with a layer of HfO₂, less this stack's.", "check_against_measurements": "This method missed its check: for six elements, differences between mean shifts were 0.32 V off, where 0.25 was allowed and predicting no change gives 0.44. That supports a large change's direction, and not its size. The other quantities are unchecked. No measured shift was compared for Ba.", "limits": "There is no silicon channel, gate metal or fixed charge, and the layer was put at the interface by hand. The potentials have no explicit long-range electrostatics. PET-MAD's energies favour large dipoles more than r²SCAN's do, so it probably exaggerates differences between layers. The slab's free faces can set its gap. The melt's height is fixed by an assumed volume for each oxide, which the added thickness mostly repeats.", "note": "This is one small glass. Its step scatters from glass to glass by 0.6 to 1.2 V, depending on the layer, so only the mean of many is a prediction. A state's shares are as the DFT code divides it among the atoms, and another division would give other shares.", "zero_of_the_shifts": "The blank only adds HfO₂ to HfO₂, which should shift nothing, yet its vacuum step lies 0.26 ± 0.05 V from that of the stack with no layer, for an unknown cause. So the zero of these shifts is unsure by about that much, and those from the blank were mostly more negative than the measured ones.", "threshold_shift_of_all_cells_V": {"mean": -1.09, "standard_error": 0.079, "cells": 127, "mean_from_the_stack_with_no_layer": -0.825}, "r2SCAN": {"vacuum_step_hafnia_less_silica_eV": -0.52, "slab_gap_eV": 3.679, "highest_filled_state_shares": {"Si": 0.0, "O": 0.96, "Hf": 0.04, "Ta": 0.0, "Ba": 0.0}, "lowest_empty_state_shares": {"Si": 0.0, "O": 0.42, "Hf": 0.21, "Ta": 0.33, "Ba": 0.04}, "threshold_shift_V": -1.397, "largest_force_left_eV_per_angstrom": 0.077, "dopants": {"Ba": {"effective_coordination_number": 6.58, "oxygen_bond_angstrom": 2.772, "share_of_its_oxygens_on_Si": 0.37, "share_of_its_oxygens_on_Hf": 0.63}, "Ta": {"effective_coordination_number": 4.94, "oxygen_bond_angstrom": 1.934, "share_of_its_oxygens_on_Si": 0.09, "share_of_its_oxygens_on_Hf": 0.73}}, "Si_O_Si_bridges": 46, "oxygens_on_one_Si": 5, "O_O_bonds": 0}, "structure_from_the_learned_potentials": {"cell_angstrom": [10.5, 10.5, 30.0], "elements": "Si Si O O Si O Si O O O O O Si O O O Si O O O O Si O O Si O O O O O Si O O O O O O Si O O Si O O O Si O O O O O O Si O Si O O O Si O Si Si O Si Si Si Si Si O Si O Si O O O O Hf O Hf O O Hf O O Hf Hf Hf O Hf Hf O Hf O O O O O O O O Hf Hf O O O Hf Hf O Hf O O O O O Hf O O Hf Hf O O O Hf O O O O O Hf O O O Hf Hf O O O O Hf Hf Hf O O O O Ta O Ba O Ba O Ba O O Ta Ba Ba Ba O O O O O O", "tags": "1110110010101001010011110011100110001110111001110010000001111010000001102221222211111211211112222121222122122211211222111121112111222122112121211111111111111111111", "positions_angstrom": [[9.567, 6.905, 11.601], [0.566, 4.448, 11.67], [9.485, 7.682, 10.178], [8.092, 8.083, 7.929], [0.11, 2.661, 9.271], [0.453, 6.081, 11.703], [3.524, 4.917, 7.955], [3.116, 3.634, 7.01], [2.84, 8.355, 10.451], [4.098, 6.416, 5.463], [4.613, 3.571, 11.744], [0.769, 2.7, 6.034], [8.239, 9.182, 12.797], [2.774, 8.664, 6.433], [2.64, 6.227, 7.596], [7.827, 1.526, 9.709], [5.498, 5.743, 6.095], [0.023, 4.011, 10.209], [1.29, 6.825, 5.507], [4.812, 10.078, 6.027], [5.328, 9.159, 10.226], [3.387, 4.452, 11.126], [2.044, 3.78, 11.708], [3.332, 0.341, 11.044], [6.309, 0.128, 6.221], [5.06, 5.32, 7.602], [4.551, 7.943, 12.407], [3.26, 5.959, 11.694], [3.43, 4.535, 9.521], [6.863, 2.955, 7.664], [2.055, 2.389, 6.99], [5.332, 2.072, 9.665], [1.973, 8.055, 12.952], [10.346, 6.828, 7.848], [1.585, 2.335, 8.548], [8.13, 5.674, 8.942], [1.052, 1.775, 14.02], [8.498, 1.332, 11.201], [6.849, 1.928, 11.929], [6.619, 6.899, 6.039], [10.181, 2.545, 13.746], [10.113, 1.51, 10.328], [6.085, 6.633, 10.504], [3.594, 10.123, 8.462], [2.75, 7.057, 6.202], [8.329, 5.853, 11.602], [6.78, 4.071, 10.464], [6.969, 8.311, 12.286], [6.418, 1.572, 5.462], [9.166, 7.465, 5.607], [9.202, 1.787, 12.67], [3.431, 10.082, 6.856], [10.021, 4.987, 6.097], [7.791, 7.989, 6.322], [2.642, 0.963, 6.492], [6.151, 4.342, 5.488], [6.517, 0.387, 7.806], [3.055, 7.542, 11.843], [7.861, 9.694, 14.257], [3.777, 9.73, 10.03], [5.87, 2.842, 10.999], [9.66, 3.036, 8.017], [7.303, 5.551, 10.354], [9.029, 7.041, 8.768], [10.364, 6.546, 6.237], [6.956, 3.012, 6.031], [6.589, 1.735, 8.692], [8.534, 3.008, 5.635], [9.867, 3.431, 6.442], [10.332, 4.007, 13.027], [5.762, 8.027, 11.278], [7.341, 9.453, 5.768], [6.017, 7.401, 24.532], [8.409, 9.15, 22.525], [3.209, 0.4, 24.48], [5.711, 4.064, 17.669], [5.688, 2.151, 22.721], [9.826, 0.397, 23.01], [6.016, 0.401, 24.532], [3.16, 9.152, 22.523], [0.45, 7.705, 19.119], [0.229, 3.712, 17.361], [4.917, 8.696, 18.49], [3.622, 2.037, 20.207], [9.125, 2.147, 17.062], [7.161, 9.15, 24.11], [2.381, 7.203, 19.355], [9.245, 9.371, 16.695], [4.575, 7.401, 23.005], [0.022, 9.284, 15.044], [3.473, 9.08, 20.041], [5.165, 2.311, 18.822], [0.695, 6.169, 14.994], [5.688, 5.65, 22.72], [3.159, 2.152, 22.523], [0.767, 0.397, 24.536], [3.159, 5.654, 22.523], [4.268, 3.856, 20.882], [8.457, 3.902, 24.484], [8.535, 5.804, 20.371], [1.913, 5.648, 24.11], [6.016, 3.902, 24.534], [0.438, 9.149, 22.722], [4.333, 0.309, 20.915], [7.162, 5.65, 24.111], [1.912, 2.148, 24.11], [10.081, 5.752, 18.943], [7.162, 2.15, 24.111], [0.767, 3.899, 24.538], [3.208, 3.9, 24.478], [7.676, 8.057, 17.079], [6.896, 10.381, 19.474], [8.409, 2.152, 22.526], [6.252, 7.086, 18.342], [9.503, 9.301, 18.823], [3.209, 7.401, 24.481], [9.825, 7.398, 23.01], [4.576, 3.902, 23.006], [3.449, 0.375, 18.652], [7.288, 7.509, 20.084], [5.145, 0.269, 16.2], [3.494, 5.696, 20.375], [0.437, 5.649, 22.724], [4.408, 7.45, 20.908], [8.042, 0.501, 16.771], [7.303, 5.246, 18.911], [0.436, 2.149, 22.725], [5.425, 0.302, 18.155], [0.221, 7.791, 17.147], [1.578, 2.128, 19.707], [0.769, 7.398, 24.535], [1.914, 9.147, 24.109], [9.825, 3.898, 23.011], [9.734, 7.484, 20.83], [8.458, 7.401, 24.485], [8.458, 0.399, 24.483], [4.203, 3.597, 16.524], [8.179, 9.333, 20.431], [4.576, 0.402, 23.007], [0.268, 0.54, 19.352], [5.687, 9.151, 22.72], [2.027, 4.609, 19.454], [8.409, 5.653, 22.525], [0.124, 0.58, 17.276], [0.338, 3.791, 19.278], [1.476, 9.47, 19.837], [2.618, 5.568, 16.887], [4.691, 5.63, 18.775], [5.529, 8.363, 15.116], [9.552, 2.24, 19.051], [8.961, 5.602, 16.374], [9.474, 8.046, 12.762], [8.546, 10.216, 11.58], [1.248, 7.878, 14.77], [2.564, 1.427, 16.181], [6.787, 1.652, 14.619], [1.116, 0.096, 11.988], [7.391, 3.222, 16.927], [2.849, 7.971, 15.655], [6.018, 5.96, 16.639], [9.735, 4.139, 20.836], [9.303, 2.746, 15.1], [9.624, 0.241, 20.922]]}, "structure_after_r2SCAN": {"cell_angstrom": [10.5, 10.5, 30.0], "elements": "Si Si O O Si O Si O O O O O Si O O O Si O O O O Si O O Si O O O O O Si O O O O O O Si O O Si O O O Si O O O O O O Si O Si O O O Si O Si Si O Si Si Si Si Si O Si O Si O O O O Hf O Hf O O Hf O O Hf Hf Hf O Hf Hf O Hf O O O O O O O O Hf Hf O O O Hf Hf O Hf O O O O O Hf O O Hf Hf O O O Hf O O O O O Hf O O O Hf Hf O O O O Hf Hf Hf O O O O Ta O Ba O Ba O Ba O O Ta Ba Ba Ba O O O O O O", "tags": "1110110010101001010011110011100110001110111001110010000001111010000001102221222211111211211112222121222122122211211222111121112111222122112121211111111111111111111", "positions_angstrom": [[9.652, 6.94, 11.555], [0.652, 4.556, 11.548], [9.461, 7.731, 10.154], [8.092, 8.083, 7.929], [0.132, 2.696, 9.254], [0.576, 6.187, 11.54], [3.524, 4.917, 7.955], [3.116, 3.634, 7.01], [2.982, 8.306, 10.382], [4.098, 6.416, 5.463], [4.644, 3.568, 11.763], [0.769, 2.7, 6.034], [8.386, 9.231, 12.793], [2.774, 8.664, 6.433], [2.64, 6.227, 7.596], [7.845, 1.515, 9.679], [5.498, 5.743, 6.095], [0.107, 4.093, 10.102], [1.29, 6.825, 5.507], [4.812, 10.078, 6.027], [5.434, 9.21, 10.187], [3.456, 4.49, 11.13], [2.092, 3.837, 11.661], [3.419, 0.294, 11.076], [6.309, 0.128, 6.221], [5.06, 5.32, 7.602], [4.652, 7.996, 12.374], [3.382, 5.982, 11.731], [3.479, 4.561, 9.523], [6.863, 2.955, 7.664], [2.055, 2.389, 6.99], [5.339, 2.114, 9.648], [2.088, 8.14, 12.893], [10.346, 6.828, 7.848], [1.585, 2.335, 8.548], [8.13, 5.674, 8.942], [1.132, 1.938, 13.787], [8.534, 1.368, 11.164], [6.842, 1.874, 11.875], [6.619, 6.899, 6.039], [10.251, 2.694, 13.573], [10.131, 1.574, 10.319], [6.204, 6.695, 10.55], [3.594, 10.123, 8.462], [2.75, 7.057, 6.202], [8.435, 5.86, 11.604], [6.818, 4.093, 10.539], [7.036, 8.461, 12.324], [6.418, 1.572, 5.462], [9.166, 7.465, 5.607], [9.175, 1.946, 12.593], [3.431, 10.082, 6.856], [10.021, 4.987, 6.097], [7.791, 7.989, 6.322], [2.642, 0.963, 6.492], [6.151, 4.342, 5.488], [6.517, 0.387, 7.806], [3.156, 7.575, 11.825], [8.134, 9.731, 14.288], [3.853, 9.718, 10.018], [5.886, 2.846, 10.998], [9.66, 3.036, 8.017], [7.365, 5.563, 10.388], [9.029, 7.041, 8.768], [10.364, 6.546, 6.237], [6.956, 3.012, 6.031], [6.589, 1.735, 8.692], [8.534, 3.008, 5.635], [9.867, 3.431, 6.442], [10.355, 4.162, 12.872], [5.869, 8.109, 11.274], [7.341, 9.453, 5.768], [6.309, 7.6, 24.176], [8.702, 9.348, 22.169], [3.502, 0.599, 24.124], [5.95, 4.239, 17.403], [5.98, 2.349, 22.365], [10.118, 0.596, 22.654], [6.309, 0.6, 24.177], [3.452, 9.35, 22.167], [0.694, 7.894, 18.733], [0.472, 3.862, 17.039], [5.193, 8.89, 18.18], [3.867, 2.232, 19.891], [9.33, 2.324, 16.847], [7.453, 9.348, 23.754], [2.602, 7.365, 19.016], [9.368, 9.608, 16.276], [4.867, 7.599, 22.65], [0.288, 9.575, 14.691], [3.713, 9.267, 19.708], [5.394, 2.481, 18.51], [0.911, 6.272, 14.775], [5.98, 5.848, 22.364], [3.451, 2.35, 22.167], [1.06, 0.596, 24.18], [3.451, 5.852, 22.168], [4.533, 4.058, 20.533], [8.75, 4.1, 24.128], [8.826, 6.004, 20.032], [2.205, 5.846, 23.755], [6.309, 4.1, 24.178], [0.73, 9.348, 22.367], [4.6, 0.495, 20.557], [7.454, 5.848, 23.755], [2.204, 2.347, 23.755], [10.336, 5.943, 18.551], [7.454, 2.348, 23.755], [1.059, 4.097, 24.183], [3.5, 4.099, 24.123], [7.908, 8.215, 16.795], [7.163, 10.594, 19.199], [8.701, 2.35, 22.17], [6.509, 7.25, 18.066], [9.745, 9.477, 18.451], [3.501, 7.6, 24.126], [10.117, 7.597, 22.655], [4.868, 4.1, 22.65], [3.679, 0.544, 18.324], [7.594, 7.702, 19.752], [5.333, 0.413, 15.928], [3.737, 5.888, 20.03], [0.729, 5.847, 22.368], [4.676, 7.632, 20.542], [8.174, 0.713, 16.569], [7.53, 5.422, 18.646], [0.729, 2.347, 22.37], [5.685, 0.472, 17.877], [0.459, 8.04, 16.709], [1.835, 2.296, 19.359], [1.061, 7.597, 24.18], [2.206, 9.346, 23.754], [10.117, 4.097, 22.656], [10.054, 7.669, 20.467], [8.75, 7.599, 24.129], [8.75, 0.598, 24.127], [4.566, 3.677, 16.129], [8.463, 9.527, 20.084], [4.869, 0.6, 22.652], [0.529, 0.701, 18.997], [5.979, 9.35, 22.364], [2.322, 4.751, 19.07], [8.701, 5.851, 22.17], [0.302, 0.777, 16.93], [0.615, 3.962, 18.942], [1.723, 9.632, 19.457], [2.858, 5.542, 16.506], [4.918, 5.817, 18.42], [5.664, 8.471, 14.967], [9.813, 2.426, 18.794], [9.111, 5.742, 16.004], [9.554, 8.052, 12.729], [8.68, 10.27, 11.587], [1.408, 8.025, 14.787], [2.783, 1.495, 15.878], [6.845, 1.938, 14.521], [1.149, 0.088, 11.976], [7.633, 3.436, 16.712], [3.084, 8.082, 15.532], [6.304, 6.11, 16.339], [10.047, 4.362, 20.496], [9.414, 2.951, 14.92], [9.918, 0.421, 20.572]]}, "run_times": ["melt and quench of 2 cells with the learned potential PET-MAD, 64 runs (163 atoms): 2,052 to 5,131 s each on 4 vCPUs (AMD EPYC, Intel Xeon).", "r²SCAN relaxation, 128 runs (163 atoms): 124 to 1,197 s each on 16 vCPUs (AMD EPYC, Intel Xeon).", "HSE06 single point, 4 runs (163 atoms): 412 to 1,347 s each on 16 vCPUs (AMD EPYC, Intel Xeon)."]}